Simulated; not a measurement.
{"formula": "C2H6N2O", "space_group": "P2_1/c", "property": "spin–orbit splittings at the band edges", "method": {"name": "r²SCAN with spin–orbit coupling", "program": "dft", "known_error": "In our tests on 11 semiconductors with no atom heavier than tellurium, r²SCAN's split-off energies were typically 5% under the measured ones (in Carrier and Wei, arXiv:cond-mat/0403409), while its gaps are usually too narrow, and its spin splittings have had only one test against measurement (Sakano et al., arXiv:1205.3005)."}, "notes": ["The bands, and so the gap, were made self-consistent with spin–orbit coupling, with no atom moved.", "The crystal has an inversion, which with time reversal keeps every level twofold, so no band's spins are split.", "Coordinates of k are in the reciprocal axes of the conventional cell.", "The remaining notes are on the crystal's structure and ground state.", "In a crystal of molecules, the gap in r²SCAN+rVV10 was typically 35 to 45% narrower than by G₀W₀ in our tests."], "caution": "The crystal's structure or ground state is in some doubt; see the notes after the results.", "structure": {"cell": {"a": 4.641, "b": 7.09, "c": 10.23, "beta": 88.78}, "sites": [["C", "4e", 0.1633, -0.0204, 0.1485], ["C", "4e", 0.1998, 0.6679, 0.0447], ["H", "4e", -0.0298, 0.665, 0.068], ["H", "4e", 0.2272, 0.8324, 0.4382], ["H", "4e", 0.2113, 0.2603, 0.7319], ["H", "4e", 0.2972, 0.5407, 0.0847], ["H", "4e", 0.4694, 0.6264, 0.3133], ["H", "4e", 0.5381, 0.6428, 0.59], ["O", "4e", 0.1051, 0.4708, 0.3381], ["N", "4e", 0.3235, 0.6661, 0.6021], ["N", "4e", 0.3134, 0.1364, 0.1803]], "relaxed_in": "r²SCAN+rVV10", "starting_structure": "a measured one from the Crystallography Open Database"}, "values": {"r²SCAN_gap_without_the_coupling_eV": 5.64, "r²SCAN_gap_with_the_coupling_eV": 5.64, "valence_top_at": "zone-boundary point k = (0.5, 0, 0)", "conduction_bottom_at": "Γ", "valence_spin_splitting_meV": 0, "valence_spin_splitting_coefficient_α_eV_Å": 0, "conduction_spin_splitting_meV": 0, "conduction_spin_splitting_coefficient_α_eV_Å": 0}, "ground_state": {"method": "r²SCAN+rVV10", "program": "dft", "energy_above_hull_meV_per_atom": 64, "magnetic_order": "none"}, "notes_on_the_results": {"notes": ["Without the coupling, neither edge is a threefold level that lies clear of the other bands, so no split-off energy is given.", "The remaining notes are on the crystal's structure and ground state.", "The crystal's relaxation moved far from the starting structure.", "Its volume ends 14% smaller and its cell's c ends 21% shorter than in the measured structure from which it began. The calculation leaves out thermal and zero-point expansion."]}, "run_times": {"this_property": ["r²SCAN single point, 2 runs (44 atoms): 12 s (30 k-points) and 23 s (112 k-points) on 4 vCPUs (Intel Xeon).", "r²SCAN single point with band energies, 2 runs (44 atoms, 30 k-points): 9 s (bands at 10 k-points) and 17 s (bands at 70 k-points) on 4 vCPUs.", "r²SCAN+SOC single point with band energies (44 atoms, 30 k-points, with a search for the band edges over many further k-points): 19 s on 16 vCPUs (Intel Xeon).", "Together these used 9.1 vCPU-minutes."]}}